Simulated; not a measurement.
{"formula": "La2MgIrO6", "space_group": "P2_1/c", "property": "magnetic ordering temperature, exchange couplings and magnons", "method": {"name": "r²SCAN fit to collinear orders' energies, with a classical Monte Carlo", "program": "The DFT code and UppASD 6.0.2", "known_error": "On insulators in our tests, it came within a quarter of the measured ordering temperature for 8 of 17, and was mostly too high."}, "notes": ["These values belong to the calculated collinear order, which may well not be the real one, and another order would have others.", "The couplings are from the energies of collinear orders, with the relaxed crystal held. 17 runs were made, in cells of up to 40 atoms. The k-meshes have 36 to 72 points.", "The Curie–Weiss temperature is much rougher than an ordering temperature, and can have the wrong sign where couplings compete.", "A coupling's neighbours are the number of such pairs that an atom of its first site has, on average.", "With the same couplings, quantum spins S would have mean-field and Curie–Weiss temperatures (S + 1)/S times as large as these classical ones.", "The values leave out spin–orbit coupling.", "The remaining notes are on the crystal's structure and ground state.", "The ground state's two gaps alone don't show whether spin–orbit coupling has inverted the bands.", "The magnetic orders were compared without spin–orbit coupling, which is strong on Ir, and can change which is lowest.", "r²SCAN can choose the wrong magnetic order, or give one to a crystal that really has none."], "caution": "Some of these results are doubtful; see the notes after them.", "values": {"curie_temperature_K": 24, "mean_field_temperature_K": 31, "curie_weiss_temperature_K": 31, "model_keeps_the_order": true, "magnon_bandwidth_meV": 27, "spin_wave_stiffness_meV_Å2": 77, "exchange_stiffness_pJ_per_m": 0.25, "mean_spins_with_what_they_induce_μB": {"Ir": 1.0}, "chief_couplings": [{"pair": "Ir–Ir", "distance_Å": 5.58, "neighbours": 4, "J_meV": 0.57}, {"pair": "Ir–Ir", "distance_Å": 5.61, "neighbours": 4, "J_meV": 1.13}, {"pair": "Ir–Ir", "distance_Å": 5.65, "neighbours": 2, "J_meV": 0.57}]}, "measured": ["The measured magnetic order is antiferromagnetic, in an A-type pattern, by neutron diffraction, on a powder, at low temperature (quoted by Aczel et al., arXiv:1507.07920, 2015).", "The measured Néel temperature is 12 K (quoted by Aczel et al., arXiv:1507.07920, 2015).", "The measured Weiss temperature is −19 K, from the magnetic susceptibility, on a polycrystal (Gao et al., arXiv:2006.10445, 2020).", "A real order can be non-collinear, or repeat over a longer distance than any of the few arrangements that are calculated.", "A measured Weiss temperature is the intercept of a fit, and depends on the range that is fitted and on the crystal field as well as on the exchange.", "Measured: Curie-Weiss temperature -19 K (from the magnetic susceptibility, on a polycrystal)."], "structure": {"cell": {"a": 5.6, "b": 5.651, "c": 9.613, "beta": 125.2}, "sites": [["La", "4e", 0.2382, 0.0419, 0.7488], ["Mg", "2a", 0, 0, 0], ["Ir", "2d", 0.5, 0, 0.5], ["O", "4e", 0.1624, 0.2111, 0.4536], ["O", "4e", 0.252, 0.7163, 0.4575], ["O", "4e", 0.3342, 0.0167, 0.253]], "relaxed_in": "r²SCAN", "starting_structure": "a calculated one from the Materials Project"}, "ground_state": {"method": "r²SCAN", "program": "dft", "energy_above_hull_meV_per_atom": 0, "magnetic_order": "ferromagnetic"}, "notes_on_the_results": {"notes": ["They are fitted to E = −Σ J e·e over pairs of unit vectors, so a positive J favours parallel spins. There are 6 couplings, out to 8.0 Å, which take in those of longer bonds. Of the couplings, 3 are too small to tell from none, and taken as none. The fit misses the energies by 0.43 meV per spin, where those energies span 7.3 meV per spin. So large a misfit could hide weak couplings that matter, so the results are rough.", "All of one atom's couplings add up to: Ir +7.94 meV.", "In the model this order is stable against every small turn, so no spiral, canting or other order lies lower.", "The magnons are from linear spin-wave theory without anisotropy. Their stiffness is the geometric mean of three principal values that run from 43 to 110 meV Å².", "The remaining notes are on the crystal's structure and ground state.", "Without a U, the gap in r²SCAN of a compound with moments on an open d shell can be several times too narrow."]}, "run_times": {"this_property": ["r²SCAN single point, 17 runs (spin-polarised): from 13 s (20 atoms, 72 k-points) to 81 s (40 atoms, 36 k-points) on 16 vCPUs, summing to 11 min.", "UppASD, classical Heisenberg Monte Carlo temperature scan with the model's ground state and spin waves (2 spins and 10 couplings per cell, supercells of some thousands of spins): 16 s on 16 vCPUs (AMD EPYC).", "Together these used 3.1 vCPU-hours."]}}